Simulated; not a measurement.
{"formula": "HfTa3Cr8", "space_group": "P3m1", "property": "relaxed structure and formation energy", "method": {"name": "r²SCAN", "program": "dft", "known_error": "On alloys and other crystals with few anions or none in our tests, it missed measured formation enthalpies by 0.05 eV per atom and volumes by 1.5% on average. Its competing phases and elements may have used any of our builds. Put on one zero, their energies agreed within 0.13 meV per atom in nine of ten, but about one magnetic run in fifty ended in another state."}, "notes": ["A learned potential took the relaxation's first steps, and DFT finished it. No distortion of lower symmetry was looked for, except any that an order of spins or orbitals brings, so the crystal may be unstable against one.", "The values with spin–orbit coupling rest on a further run, with no atom moved. All the others leave it out.", "The hull is built from a list of measured and predicted phases of these elements, in the same method. Most of those were relaxed by a learned potential and then loosely by DFT, which in a few left the potential's cell as it was.", "In our tests the cohesive energies of 22 transition metals missed by 0.4 eV per atom on average, and a compound carries its elements' errors in proportion.", "The states at the Fermi level are averaged over about 0.1 eV.", "A label such as Ta1 counts that element's sites, in the structure's order.", "Our list of phases has no other structure of this formula, so none was compared.", "r²SCAN puts the magnetic metals Cr, Fe and Co too low in energy beside many of their compounds, so one that has been made can seem unstable, most of all where that element is among its competing phases. In our tests, the formation energies of CoSb, Co₂P, Zr₂Co, HfCo₂, FeGe, FeSi and Cr₃Si lay about 0.1 to 0.2 eV per atom above measured ones, but those of Pt's alloys with Cr or Fe (CrPt₃, FePt, FePt₃ and Fe₃Pt) lay about as far below."], "values": {"formation_energy_eV_per_atom": 0.076, "energy_above_hull_meV_per_atom": 78, "cohesive_energy_eV_per_atom": 4.77, "band_gap_eV": 0.0, "states_at_fermi_level_per_eV_per_atom": 0.64, "unenhanced_sommerfeld_coefficient_mJ_per_K2_per_mol_of_atoms": 1.51, "density_g_per_cm3": 11.32, "volume_Å3_per_atom": 13.91, "magnetic_order": "none", "list_of_orders": [{"order": "spins opposed in all of the Cr1–Cr2 pairs at 4.00 Å (0.3 μB on Cr)", "energy_meV_per_magnetic_atom": -0.4}, {"order": "no moments", "energy_meV_per_magnetic_atom": 0}], "formation_energy_with_spin_orbit_eV_per_atom": 0.071, "band_gap_with_spin_orbit_eV": 0.0, "states_at_fermi_level_with_spin_orbit_per_eV_per_atom": 0.65, "dimensions_of_bonding": 3, "is_polar": true, "nearest_neighbours_Å": {"Cr–Cr": 2.41, "Ta–Cr": 2.83, "Hf–Cr": 2.87}, "neighbours": {"Hf": "12 Cr (3 at 2.87, 3 at 2.88 and 6 at 2.89 Å) and 4 Ta (3 at 3.00 and 1 at 3.06 Å)", "Ta1": "12 Cr (3 at 2.83, 3 at 2.87 and 6 at 2.88 Å), 3 Ta at 2.98 Å and 1 Hf at 3.06 Å", "Ta2": "12 Cr (3 at 2.84 and 9 at 2.87 Å) and 4 Ta (3 at 2.98 and 1 at 3.03 Å)", "Ta3": "12 Cr (3 at 2.87, 6 at 2.88 and 3 at 2.89 Å), 3 Hf at 3.00 Å and 1 Ta at 3.03 Å", "Cr1": "6 Cr (3 at 2.45 and 3 at 2.46 Å) and 6 Ta at 2.87 Å [icosahedron]", "Cr2": "6 Cr (3 at 2.48 and 3 at 2.49 Å), 3 Ta at 2.87 Å and 3 Hf at 2.87 Å [icosahedron]", "Cr3": "6 Cr (2 at 2.41, 1 at 2.46 and 3 at 2.49 Å), 4 Ta (1 at 2.84, 2 at 2.88 and 1 at 2.89 Å) and 2 Hf at 2.89 Å [icosahedron]", "Cr4": "6 Cr at 2.41 to 2.49 Å, 5 Ta (1 at 2.83, 2 at 2.87 and 2 at 2.88 Å) and 1 Hf at 2.88 Å [icosahedron]"}, "lowest_mixture_of_other_formulas": [{"formula": "Cr", "share_of_atoms": 0.667}, {"formula": "Ta", "space_group": "P-42_1m", "share_of_atoms": 0.25, "formation_energy_eV_per_atom": -0.01, "lies_below_the_elements_reference": true, "structure_is_from": "the Materials Project"}, {"formula": "Hf", "share_of_atoms": 0.083}], "energy_above_that_mixture_meV_per_atom": 78}, "structure": {"cell": {"a": 4.896, "c": 8.038}, "sites": [["Hf", "1a", 0, 0, 0], ["Ta", "1a", 0, 0, 0.3807], ["Ta", "1b", "1/3", "2/3", 0.4993], ["Ta", "1b", "1/3", "2/3", 0.8763], ["Cr", "1c", "2/3", "1/3", 0.4398], ["Cr", "1c", "2/3", "1/3", 0.9378], ["Cr", "3d", 0.4973, 0.5027, 0.1915], ["Cr", "3d", 0.836, 0.164, 0.6866]], "relaxed_in": "r²SCAN", "before_relaxation": {"source": "a calculated one from the Alexandria database", "space_group": "P3m1", "cell": {"a": 4.923, "c": 8.086}, "sites": [["Hf", "1a", 0, 0, 0], ["Ta", "1a", 0, 0, 0.3807], ["Ta", "1b", "1/3", "2/3", 0.4994], ["Ta", "1b", "1/3", "2/3", 0.876], ["Cr", "1c", "2/3", "1/3", 0.4397], ["Cr", "1c", "2/3", "1/3", 0.938], ["Cr", "3d", 0.4972, 0.5028, 0.1914], ["Cr", "3d", 0.836, 0.164, 0.6868]]}}, "notes_on_the_results": {"notes": ["The formation energy is relative to hcp Hf, bcc Ta and antiferromagnetic bcc Cr.", "No state is clearly lower than this one, of those found from 19 collinear starts. The list's distances and energies, per magnetic atom, are from rougher runs with fewer k-points, on the structure relaxed from parallel spins. With the two compared states relaxed and with the full k-points, the lowest of them lies 0.3 meV per magnetic atom below this state, which is too little to count. The atoms that count as magnetic here are 1/4 of the Cr."]}, "run_times": {"relaxation_and_ground_state": ["The learned potential PET-OMat, first guess at the structure, which DFT may not use (12 atoms): 8 s on 4 vCPUs (AMD EPYC).", "r²SCAN single point, 19 runs (12 atoms): from 12 s (288 k-points, light settings) to 1.8 min (243 k-points, spin-polarised, light settings) on 4 vCPUs (AMD EPYC), summing to 15 min.", "r²SCAN single point, 12 runs (spin-polarised): from 25 s (12 atoms, 243 k-points, light settings) to 2.1 min (24 atoms, 144 k-points, light settings) on 16 vCPUs (AMD EPYC), summing to 13 min.", "r²SCAN relaxation, 3 runs (12 atoms): from 10 s (288 k-points, 5 steps) to 55 s (243 k-points, spin-polarised, 8 steps) on 16 vCPUs (AMD EPYC), summing to 1.7 min.", "r²SCAN single point (12 atoms, 240 k-points, spin-polarised, light settings): 2.7 min on 16 vCPUs (AMD EPYC).", "r²SCAN single point with band energies (12 atoms, 320 k-points, bands at 161 k-points): 14 s on 16 vCPUs (AMD EPYC).", "r²SCAN single point with density of states (12 atoms, 144 k-points, 1,152-point k-mesh for the density of states): 15 s on 16 vCPUs (AMD EPYC).", "r²SCAN+SOC single point with density of states (12 atoms, 144 k-points, 1,152-point k-mesh for the density of states): 46 s on 16 vCPUs (AMD EPYC).", "Together these used 6.0 vCPU-hours."]}}